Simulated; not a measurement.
{"material": "amorphous Sn₆₅Ga₂₃Al₁₂ oxide", "family": "amorphous oxide semiconductors", "design": {"base": "Sn", "second": "Al", "second_percent": 12, "third": "Ga", "third_percent": 23, "fourth": null, "fourth_percent": 0}, "nominal_atomic_percent": {"Al": 4.25, "Ga": 8.14, "O": 64.6, "Sn": 23.01}, "method": "One cell of this glass, which learned potentials quenched from the melt and DFT then relaxed. One cell's values scatter about the glass's. Springs kept the hot anions from pairing. So fast a quench leaves more disorder than a real glass has, and the composition may really crystallise or unmix. VASP then calculated the cells in r²SCAN+rVV10 at one k-point, without spin. A cell counts as relaxed if no force is over 0.15 eV/Å. A learned potential proposes how the ions follow a strain or a field, and directions in which it slides are pinned. That can leave one cell's modulus a fifth too high. The moduli are Voigt's averages, an upper bound. Neighbours are counted within 1.32 times the cation's usual distance to its three nearest anions, and their means are over the cations. The mean bond length averages each kind of bond's median. The formation energy is from the elements' crystals and molecules, whose runs had their own cutoff and k-meshes, with no correction. The electrons' responses are plain r²SCAN's. ε∞ is from our DFT code, by perturbation theory on a 3×3×3 mesh, with the cells as VASP had relaxed them. The ions' part of κ is VASP's, with Born charges from a finite field at one k-point. The spectrum is VASP's, of independent electrons on a 3×3×3 mesh, with the empty bands raised by HSE06's shift. Tauc's line is fitted where α is 30,000 to 200,000 per cm, and no gap is given where it ends well below the cells' lowest transitions. The index is at 633 nm, from our DFT code's ε∞, with that spectrum's dispersion.", "check_against_measurements": {"summary": "Against measurements on dense films and bulk glasses of oxides and oxynitrides, this method's mean error, and its root-mean-square error in a change, were: density 1% low and 5% (45 cases); Young's modulus 18% low and 21% (29 cases); index 1% high and 3% (34 cases); dielectric constant κ 3% low and 37% (76 cases); Tauc gap 13% low and 23% (31 cases, and 1 with no value). Over amorphous materials of all sorts, they were 1% high and 2% for 50 bond lengths, and 1% high and 13% for 53 coordination numbers. No formation energy or thermal conductivity was compared. Those cases had ε∞ from VASP's finite field at one k-point, so the index and κ with our DFT code's ε∞ haven't been compared with measurements.", "properties": {"density": {"bar": "met", "least_change_taken_as_resolved": "12%"}, "Young's modulus": {"bar": "missed, with an error in a change of 21% (23% among films), against a bar of 11% and 64% for predicting no change", "least_change_taken_as_resolved": "26%"}, "refractive index": {"bar": "missed, with an error in a change of 4.1% among films, against a bar of 3.5% and 19% for predicting no change", "least_change_taken_as_resolved": "7%"}, "dielectric constant κ": {"bar": "missed, with an error in a change of 37% (45% among films), against a bar of 15% and 90% for predicting no change", "least_change_taken_as_resolved": "57%"}, "mean bond length": {"bar": "missed, with an error in a change of 2.7% among films, against a bar of 2% and 22% for predicting no change", "least_change_taken_as_resolved": "4%"}, "mean coordination number": {"bar": "missed, with an error in a change of 13% (15% among films), against a bar of 10% and 69% for predicting no change", "least_change_taken_as_resolved": "17%"}}}, "atoms_in_the_cell": {"Al": 4, "Ga": 8, "O": 62, "Sn": 22}, "density_g_per_cm3": 6.044, "youngs_modulus_gpa": 121.474, "mean_coordination": 5.471, "mean_bond_length_angstrom": 2.004, "formation_energy_ev_per_atom": -1.936, "static_dielectric_constant": 14.092, "refractive_index": 2.052, "bulk_modulus_gpa": 95.13, "shear_modulus_gpa": 47.186, "electronic_dielectric_constant": 4.039, "hse06_gap_between_levels_at_gamma_ev": 2.562, "failures": [], "structure_from_the_learned_potential": {"cubic_cell_side_angstrom": 10.602, "positions_angstrom": {"Al": [[2.055, 9.74, 1.637], [2.557, 5.811, 6.163], [3.929, 5.061, 8.687], [1.837, 3.458, 3.878]], "Ga": [[4.904, 7.795, 6.88], [5.741, 5.82, 0.457], [6.422, 0.275, 5.757], [7.882, 10.132, 2.109], [6.286, 9.993, 8.926], [10.578, 7.224, 7.971], [5.024, 1.034, 0.759], [0.884, 0.127, 3.973]], "O": [[8.179, 4.429, 5.521], [6.409, 6.791, 3.763], [1.302, 3.42, 2.101], [10.543, 9.107, 7.835], [3.779, 10.069, 0.957], [7.019, 6.216, 9.479], [2.606, 10.551, 3.257], [4.872, 9.028, 8.311], [1.551, 1.378, 7.659], [6.8, 7.368, 1.167], [10.392, 1.463, 3.356], [4.632, 4.513, 10.241], [9.335, 0.934, 9.095], [3.887, 2.056, 8.496], [6.237, 2.138, 10.184], [9.013, 6.6, 4.227], [8.574, 1.109, 1.494], [9.192, 3.261, 0.18], [4.238, 5.547, 1.919], [6.169, 9.851, 2.736], [3.868, 6.74, 8.123], [9.811, 6.839, 9.728], [3.546, 3.095, 3.091], [5.636, 8.998, 5.457], [6.576, 6.947, 6.573], [7.894, 9.091, 8.787], [9.028, 6.57, 7.092], [3.953, 6.769, 5.6], [8.464, 3.407, 2.993], [3.062, 9.177, 6.125], [2.002, 8.234, 0.622], [10.442, 4.323, 7.673], [4.587, 7.409, 0.054], [3.46, 2.047, 0.478], [8.536, 9.125, 3.649], [4.929, 2.693, 6.171], [0.294, 10.201, 5.569], [7.917, 9.713, 6.086], [2.1, 2.127, 5.056], [6.938, 4.761, 1.505], [2.577, 5.021, 4.529], [2.203, 5.083, 10.445], [9.348, 1.717, 6.567], [10.534, 6.292, 1.873], [7.163, 1.662, 4.716], [2.799, 4.48, 7.36], [1.553, 7.184, 8.928], [1.178, 0.482, 0.791], [8.968, 8.878, 1.1], [5.869, 1.996, 2.146], [0.103, 3.844, 4.635], [0.806, 2.619, 9.957], [5.726, 4.41, 4.163], [4.028, 8.01, 3.063], [5.477, 4.592, 7.839], [6.505, 0.753, 7.632], [0.942, 6.54, 6.324], [7.775, 3.526, 8.238], [2.412, 9.968, 8.934], [6.163, 10.158, 0.14], [4.804, 0.644, 4.815], [0.698, 9.188, 2.816]], "Sn": [[7.337, 5.429, 7.643], [10.047, 5.227, 5.897], [3.2, 3.935, 1.186], [9.711, 2.834, 8.692], [9.831, 7.898, 2.726], [7.535, 5.103, 3.53], [1.572, 10.044, 7.048], [0.94, 6.543, 0.194], [5.228, 2.47, 4.064], [4.395, 5.976, 3.821], [7.461, 2.823, 1.124], [3.242, 8.214, 9.464], [7.456, 8.011, 5.024], [8.113, 7.733, 10.259], [9.091, 2.446, 4.705], [10.555, 2.085, 1.266], [2.226, 1.261, 9.685], [5.228, 8.675, 1.454], [9.08, 10.468, 7.482], [5.876, 2.635, 8.224], [3.95, 9.536, 4.359], [2.993, 2.564, 6.728]]}}, "structure_relaxed_by_dft": {"cubic_cell_side_angstrom": 10.546, "positions_angstrom": {"Al": [[2.042, 9.679, 1.62], [2.543, 5.788, 6.171], [3.794, 5.035, 8.729], [1.805, 3.447, 3.836]], "Ga": [[4.847, 7.779, 6.866], [5.737, 5.768, 0.416], [6.395, 0.263, 5.748], [7.77, 10.071, 2.072], [6.279, 9.971, 8.927], [10.502, 7.181, 7.921], [4.997, 0.979, 0.776], [1.03, 0.279, 3.997]], "O": [[8.118, 4.408, 5.481], [6.373, 6.764, 3.756], [1.298, 3.443, 2.05], [10.483, 9.066, 7.799], [3.763, 9.951, 0.842], [6.985, 6.19, 9.43], [2.697, 10.517, 3.169], [4.854, 9.004, 8.322], [1.506, 1.364, 7.591], [6.8, 7.32, 1.196], [10.361, 1.486, 3.31], [4.647, 4.405, 10.2], [9.285, 0.955, 9.079], [3.838, 2.015, 8.439], [6.203, 2.04, 10.111], [9.007, 6.57, 4.194], [8.511, 1.099, 1.481], [9.145, 3.275, 0.167], [4.191, 5.511, 1.911], [6.026, 9.811, 2.777], [3.808, 6.703, 8.092], [9.747, 6.737, 9.677], [3.516, 3.068, 3.082], [5.635, 8.958, 5.446], [6.507, 6.912, 6.549], [7.867, 9.041, 8.73], [8.942, 6.577, 7.021], [3.931, 6.724, 5.578], [8.427, 3.392, 2.963], [3.086, 9.123, 6.08], [1.999, 8.151, 0.648], [10.363, 4.366, 7.624], [4.575, 7.319, 0.051], [3.441, 1.999, 0.484], [8.433, 9.065, 3.597], [4.862, 2.75, 6.129], [0.33, 10.148, 5.505], [7.923, 9.667, 6.048], [2.033, 2.048, 4.975], [6.904, 4.726, 1.484], [2.555, 4.965, 4.545], [2.281, 5.062, 10.29], [9.311, 1.728, 6.544], [10.521, 6.28, 1.875], [7.128, 1.636, 4.68], [2.728, 4.435, 7.343], [1.535, 7.176, 8.88], [1.162, 0.471, 0.765], [8.956, 8.851, 1.078], [5.83, 1.98, 2.136], [0.109, 3.824, 4.619], [0.818, 2.638, 9.885], [5.706, 4.377, 4.119], [3.97, 7.927, 3.049], [5.387, 4.595, 7.83], [6.469, 0.766, 7.602], [0.938, 6.542, 6.277], [7.71, 3.509, 8.198], [2.385, 9.913, 8.879], [6.224, 10.047, 0.23], [4.731, 0.669, 4.88], [0.748, 9.188, 2.849]], "Sn": [[7.266, 5.398, 7.594], [9.98, 5.244, 5.825], [3.21, 3.888, 1.172], [9.664, 2.846, 8.624], [9.829, 7.913, 2.718], [7.499, 5.088, 3.487], [1.572, 9.956, 6.999], [0.947, 6.474, 0.171], [5.198, 2.445, 4.051], [4.36, 5.922, 3.815], [7.415, 2.798, 1.093], [3.229, 8.19, 9.447], [7.443, 7.952, 5.032], [8.088, 7.696, 10.212], [9.041, 2.434, 4.674], [10.487, 2.073, 1.245], [2.207, 1.248, 9.62], [5.194, 8.562, 1.475], [9.038, 10.431, 7.467], [5.802, 2.644, 8.187], [3.997, 9.484, 4.308], [2.938, 2.538, 6.664]]}}, "run_times": ["r²SCAN response to a field in our DFT code, 4 runs (96 to 99 atoms): 25 to 32 s each on one H100."]}